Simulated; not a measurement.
{"formula": "CsK2PuBr6", "space_group": "P2_1/c", "property": "relaxed structure and formation energy", "method": {"name": "r²SCAN+U (U = 1 eV on Pu)", "program": "dft", "known_error": "On 18 oxides and halides of Np and Pu in our tests, each left out of the fit of its elements' energies, it missed measured formation enthalpies by 0.04 eV per atom on average, but, partly against estimated enthalpies, it put some halides 0.05 to 0.27 too low."}, "notes": ["A learned potential took the relaxation's first steps, and DFT finished it. No distortion of lower symmetry was looked for, except any that an order of spins or orbitals brings, so the crystal may be unstable against one.", "The values with spin–orbit coupling rest on a further run, with no atom moved and the spins started along c. All the others leave it out.", "The hull is built from a list of measured and predicted phases of these elements, in the same method. Most of those were relaxed by a learned potential and then loosely by DFT, which in a few left the potential's cell as it was.", "The energies of the metals with a U, and of O₂, F₂ and Cl₂, each have a shift that is fitted to measured formation enthalpies.", "The density takes Pu's mass number as 244.", "A label such as Br1 counts that element's sites, in the structure's order.", "The formation energy is relative to bcc Cs, bcc K, Pu's fitted energy and solid Br₂.", "Our list of phases has no other structure of this formula, so none was compared.", "The moments on plutonium are the spins alone, without the orbital moment, which opposes the spin and is usually as large or larger. The real moments on plutonium, and their order, may be quite different, or they may vanish. With five 5f electrons plutonium's real moment is about 1 μB at most, and with six it is zero, so a larger spin here doesn't mean a larger real moment.", "Plutonium has no stable isotope, so this crystal is radioactive.", "The formation energy isn't corrected for spin–orbit coupling.", "In our tests on NpO₂ and PuO₂, the gap in r²SCAN+U was 0.9 to 1.4 eV too narrow (against the measured gaps in McCleskey et al., J. Appl. Phys. 113, 013515, 2013).", "With spin–orbit coupling a gap in r²SCAN+U is usually too narrow, so it needn't be nearer the real one than the gap without.", "r²SCAN+U can choose the wrong magnetic order, or give one to a crystal that really has none."], "caution": "Some of these results are doubtful; see the notes after them.", "values": {"formation_energy_eV_per_atom": -2.009, "energy_above_hull_meV_per_atom": 37, "band_gap_eV": 2.02, "gap_is_direct": true, "least_direct_gap_eV": 2.02, "density_g_per_cm3": 3.82, "volume_Å3_per_atom": 40.59, "magnetic_order": "ferromagnetic", "kind_of_order_is_decided_in_this_method": false, "net_moment_μB_per_formula_unit": 5.0, "band_gap_with_spin_orbit_eV": 1.84, "dimensions_of_bonding": 3, "is_polar": false, "nearest_neighbours_Å": {"Pu–Br": 2.86, "K–Br": 3.3, "Cs–Br": 3.5}, "neighbours": {"Cs": "6 Br (2 at 3.50, 2 at 3.55 and 2 at 3.63 Å) [CsBr₆ octahedron, angles 85 to 95°]", "K": "6 Br at 3.30 to 3.63 Å [distorted KBr₆ trigonal prism; 1 more Br at 4.21 Å]", "Pu": "6 Br (2 at 2.86, 2 at 2.89 and 2 at 2.92 Å) [PuBr₆ octahedron, angles 87 to 93°]", "Br1": "1 Pu at 2.92 Å, 2 K at 3.33 and 3.36 Å and 1 Cs at 3.63 Å", "Br2": "1 Pu at 2.86 Å, 2 K at 3.30 and 3.49 Å and 1 Cs at 3.50 Å", "Br3": "1 Pu at 2.89 Å, 2 K at 3.36 and 3.63 Å and 1 Cs at 3.55 Å"}, "lowest_mixture_of_other_formulas": [{"formula": "K2PuBr5", "space_group": "Pnma", "share_of_atoms": 0.533, "formation_energy_eV_per_atom": -2.038, "structure_is_by_analogy": true}, {"formula": "Cs3PuBr6", "space_group": "P2_1/c", "share_of_atoms": 0.333, "formation_energy_eV_per_atom": -2.081, "structure_is_by_analogy": true}, {"formula": "KBr", "space_group": "Fm-3m", "share_of_atoms": 0.133, "formation_energy_eV_per_atom": -1.988, "structure_is_from": "the Materials Project"}], "energy_above_that_mixture_meV_per_atom": 37}, "structure": {"cell": {"a": 7.956, "b": 8.62, "c": 14.049, "beta": 122.59}, "sites": [["Cs", "2a", 0, 0, 0], ["K", "4e", 0.2938, 0.0924, 0.7574], ["Pu", "2d", 0.5, 0, 0.5], ["Br", "4e", 0.1273, 0.0685, 0.2867], ["Br", "4e", 0.2955, 0.6654, 0.0847], ["Br", "4e", 0.4411, 0.2129, 0.0839]], "relaxed_in": "r²SCAN+U (U = 1 eV on Pu)", "before_relaxation": {"source": "a calculated one from the Alexandria database", "space_group": "P2_1/c", "cell": {"a": 8.088, "b": 8.652, "c": 14.18, "beta": 122.47}, "sites": [["Cs", "2a", 0, 0, 0], ["K", "4e", 0.2923, 0.0882, 0.7601], ["Pu", "2d", 0.5, 0, 0.5], ["Br", "4e", 0.1353, 0.0645, 0.289], ["Br", "4e", 0.3051, 0.6681, 0.0875], ["Br", "4e", 0.4357, 0.2121, 0.0787]]}}, "notes_on_the_results": {"notes": ["The magnetic order is undecided, since the lowest states are too close to rank with confidence. The spins lie 8.0 Å or more apart and hardly couple, so they would be paramagnetic at all but the lowest temperatures.", "Occupations of the f shells' natural orbitals, out of 1 for each spin, with U = 1 eV on Pu: Pu, majority 1.00 × 3, 0.99 × 2, 0.08, 0.07 and minority 0.04 × 2, 0.03, 0.02, 0.01 × 2, 0.00. These 5f orbitals are found without spin–orbit coupling, which would mix them, so the real states are combinations of them.", "The electrons with a U may settle in several states, and this is the lowest that a search found in this cell.", "The band gap is direct, at the zone-boundary point k = (0.5, 0, 0). Both edges of the gap belong to the majority spin. The conduction bands are as low at the zone-boundary point k = (0, 0.5, 0.5), to within 0.01 eV. Here k is in the reciprocal axes of the conventional cell."]}, "run_times": {"relaxation_and_ground_state": ["The learned potential PET-OMat, first guess at the structure, which DFT may not use (20 atoms): 8 s on 4 vCPUs (Intel Xeon).", "r²SCAN+U single point, 5 runs (20 atoms, spin-polarised): from 54 s (8 k-points, light settings) to 12 min (12 k-points) on 4 vCPUs (Intel Xeon), summing to 17 min.", "r²SCAN+U single point, 7 runs (spin-polarised, light settings): from 18 s (20 atoms, 16 k-points) to 49 s (40 atoms, 8 k-points) on 16 vCPUs (Intel Xeon), summing to 3.4 min.", "r²SCAN+U search for the lowest filling of the orbitals, 2 runs (20 atoms, 4 k-points, spin-polarised, light settings): 91 s to 7.7 min each on 4 vCPUs (Intel Xeon).", "r²SCAN+U relaxation, 5 runs (spin-polarised): from 4.7 min (20 atoms, 60 k-points, 2 steps) to 15 min (40 atoms, 36 k-points, 2 steps) on 16 vCPUs (Intel Xeon), summing to 41 min.", "r²SCAN+U single point with band energies, 3 runs (20 atoms, spin-polarised): from 28 s (8 k-points, bands at 14 k-points) to 3.2 min (72 k-points, bands at 57 k-points) on 16 vCPUs, summing to 6.3 min.", "r²SCAN+U+SOC single point with band energies (20 atoms, 8 k-points, bands at 14 k-points): 3.3 min on 16 vCPUs (AMD EPYC).", "r²SCAN+U+SOC single point with band energies (20 atoms, 8 k-points, with a search for the band edges over many further k-points): 18 min on 32 vCPUs (AMD EPYC).", "Together these used 26 vCPU-hours."]}}